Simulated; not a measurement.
{"material": "amorphous Ta₃₉Zr₃₁Hf₃₀ oxide", "family": "amorphous high-κ oxides", "design": {"base": "Ta", "second": "Zr", "second_percent": 31, "third": "Hf", "third_percent": 30, "fourth": null, "fourth_percent": 0, "nitrogen": 0}, "nominal_atomic_percent": {"Hf": 9.39, "O": 68.7, "Ta": 12.21, "Zr": 9.7}, "method": "One cell of this glass, which learned potentials quenched from the melt and DFT then relaxed. One cell's values scatter about the glass's. Springs kept the hot anions from pairing. So fast a quench leaves more disorder than a real glass has, and the composition may really crystallise or unmix. VASP then calculated the cells in r²SCAN+rVV10 at one k-point, without spin. A cell counts as relaxed if no force is over 0.15 eV/Å. A learned potential proposes how the ions follow a strain or a field, and directions in which it slides are pinned. That can leave one cell's modulus a fifth too high. The moduli are Voigt's averages, an upper bound. Neighbours are counted within 1.32 times the cation's usual distance to its three nearest anions, and their means are over the cations. The mean bond length averages each kind of bond's median. The formation energy is from the elements' crystals and molecules, whose runs had their own cutoff and k-meshes, with no correction. The electrons' responses are plain r²SCAN's. The spectrum is of independent electrons on a finer mesh, with the empty bands raised by HSE06's shift. Tauc's line is fitted where α is 30,000 to 200,000 per cm, and no gap is given where it ends well below the cells' lowest transitions. The index is at 633 nm, from ε∞ in a finite field, with that spectrum's dispersion.", "check_against_measurements": {"summary": "Against measurements on dense films and bulk glasses of oxides and oxynitrides, this method's mean error, and its root-mean-square error in a change, were: density 1% low and 5% (45 cases); Young's modulus 18% low and 21% (29 cases); index 1% high and 3% (34 cases); dielectric constant κ 3% low and 37% (76 cases); Tauc gap 13% low and 23% (31 cases, and 1 with no value). Over amorphous materials of all sorts, they were 1% high and 2% for 50 bond lengths, and 1% high and 13% for 53 coordination numbers. No formation energy or thermal conductivity was compared.", "properties": {"density": {"bar": "met", "least_change_taken_as_resolved": "12%"}, "Young's modulus": {"bar": "missed, with an error in a change of 21% (23% among films), against a bar of 11% and 64% for predicting no change", "least_change_taken_as_resolved": "26%"}, "refractive index": {"bar": "missed, with an error in a change of 4.1% among films, against a bar of 3.5% and 19% for predicting no change", "least_change_taken_as_resolved": "7%"}, "dielectric constant κ": {"bar": "missed, with an error in a change of 37% (45% among films), against a bar of 15% and 90% for predicting no change", "least_change_taken_as_resolved": "57%"}, "Tauc gap": {"bar": "missed, with an error in a change of 23%, against a bar of 9% and 39% for predicting no change", "least_change_taken_as_resolved": "26%"}, "mean bond length": {"bar": "missed, with an error in a change of 2.7% among films, against a bar of 2% and 22% for predicting no change", "least_change_taken_as_resolved": "4%"}, "mean coordination number": {"bar": "missed, with an error in a change of 13% (15% among films), against a bar of 10% and 69% for predicting no change", "least_change_taken_as_resolved": "17%"}}}, "known_limit": "In the comparison with measurements, five of nine films with much La or Zr had a calculated κ of 1.6 to 1.8 times the measured one, though two of LaLuO₃ had a third too little. So a rise in κ that comes from adding either may not be real.", "atoms_in_the_cell": {"Hf": 10, "O": 68, "Ta": 12, "Zr": 9}, "density_g_per_cm3": 7.78, "youngs_modulus_gpa": 125.525, "mean_coordination": 6.226, "mean_bond_length_angstrom": 2.069, "formation_energy_ev_per_atom": -3.413, "bulk_modulus_gpa": 112.794, "shear_modulus_gpa": 47.746, "failures": [], "structure_from_the_learned_potential": {"cubic_cell_side_angstrom": 10.807, "positions_angstrom": {"Hf": [[6.415, 1.385, 9.635], [1.984, 8.679, 0.69], [4.046, 0.339, 1.317], [6.467, 3.702, 4.723], [4.488, 7.284, 5.184], [6.406, 6.959, 2.469], [6.885, 6.382, 10.019], [8.881, 4.218, 8.026], [2.944, 9.655, 7.482], [7.815, 6.589, 5.578]], "O": [[0.973, 8.766, 2.576], [10.803, 2.94, 4.051], [4.185, 5.2, 7.856], [5.919, 0.03, 2.37], [8.215, 7.322, 3.685], [3.475, 0.167, 3.4], [2.381, 4.212, 2.779], [2.682, 2.637, 5.017], [0.185, 8.894, 10.719], [4.168, 9.076, 0.791], [8.939, 5.81, 9.672], [3.624, 2.298, 1.7], [0.985, 0.494, 3.756], [5.01, 9.391, 8.275], [6.16, 7.708, 6.331], [9.726, 0.244, 5.351], [2.183, 10.64, 1.052], [2.356, 3.338, 8.024], [9.668, 2.976, 6.534], [2.697, 8.453, 9.401], [4.924, 3.68, 6.17], [10.66, 8.283, 4.803], [8.36, 4.703, 4.577], [3.193, 4.403, 10.591], [0.273, 5.793, 3.775], [7.037, 5.512, 7.958], [10.394, 3.578, 9.216], [9.029, 3.603, 0.855], [0.124, 8.655, 7.908], [5.679, 1.749, 4.236], [6.854, 0.637, 7.817], [3.306, 5.505, 4.972], [2.16, 6.761, 1.477], [6.026, 2.148, 0.735], [8.599, 8.305, 6.374], [9.632, 0.922, 10.149], [7.628, 5.771, 1.146], [6.979, 10.475, 5.541], [9.142, 10.483, 7.666], [3.278, 7.551, 6.973], [1.08, 4.647, 6.096], [6.476, 7.894, 0.695], [0.346, 1.931, 1.795], [9.281, 9.878, 2.834], [2.837, 7.671, 3.967], [5.507, 8.354, 3.666], [3.544, 0.707, 7.274], [7.175, 8.205, 9.079], [1.619, 5.934, 8.858], [1.604, 10.798, 8.754], [4.889, 5.775, 2.005], [4.905, 7.074, 9.691], [6.044, 5.813, 4.619], [5.79, 4.654, 10.111], [4.899, 2.553, 8.844], [7.497, 3.035, 9.028], [8.086, 2.005, 4.26], [7.21, 3.26, 6.649], [9.928, 7.019, 1.528], [1.452, 2.304, 10.27], [4.401, 0.447, 10.09], [0.493, 4.709, 0.486], [6.328, 3.644, 2.671], [1.424, 9.854, 6.084], [3.959, 9.446, 5.502], [9.37, 5.626, 6.615], [8.515, 1.348, 1.828], [6.772, 10.388, 10.449]], "Ta": [[5.791, 4.008, 7.977], [2.893, 4.02, 6.176], [5.468, 9.079, 10.173], [9.947, 8.211, 3.039], [10.248, 4.338, 5.15], [9.47, 5.446, 0.616], [2.055, 5.992, 3.171], [1.568, 4.243, 9.75], [3.317, 6.767, 8.662], [10.339, 2.396, 0.161], [10.237, 9.373, 6.343], [6.829, 1.752, 2.487]], "Zr": [[4.833, 4.043, 1.037], [9.845, 1.067, 3.394], [5.36, 10.46, 4.36], [2.084, 9.644, 4.173], [2.992, 1.544, 8.925], [6.978, 9.313, 7.395], [8.208, 1.274, 6.345], [2.067, 2.176, 3.093], [10.609, 10.111, 9.302]]}}, "structure_relaxed_by_dft": {"cubic_cell_side_angstrom": 10.777, "positions_angstrom": {"Hf": [[6.42, 1.378, 9.613], [1.987, 8.67, 0.693], [4.059, 0.313, 1.33], [6.44, 3.692, 4.705], [4.472, 7.252, 5.182], [6.377, 6.944, 2.476], [6.855, 6.386, 10.001], [8.853, 4.23, 8.001], [2.95, 9.647, 7.459], [7.776, 6.564, 5.589]], "O": [[0.988, 8.727, 2.554], [0.016, 2.927, 4.038], [4.146, 5.175, 7.824], [5.943, 0.032, 2.369], [8.202, 7.3, 3.692], [3.475, 0.144, 3.38], [2.43, 4.188, 2.764], [2.67, 2.623, 5.012], [0.187, 8.867, 10.693], [4.148, 9.031, 0.821], [8.898, 5.804, 9.639], [3.622, 2.275, 1.665], [0.996, 0.473, 3.739], [5.006, 9.367, 8.213], [6.143, 7.691, 6.315], [9.717, 0.256, 5.343], [2.181, 10.638, 1.043], [2.328, 3.315, 8.018], [9.644, 2.98, 6.516], [2.714, 8.455, 9.37], [4.906, 3.664, 6.154], [10.716, 8.277, 4.784], [8.33, 4.686, 4.576], [3.169, 4.363, 10.563], [0.294, 5.773, 3.745], [7.016, 5.504, 7.91], [10.335, 3.578, 9.22], [8.955, 3.606, 0.875], [0.105, 8.621, 7.904], [5.67, 1.755, 4.206], [6.841, 0.647, 7.792], [3.293, 5.483, 4.962], [2.155, 6.725, 1.41], [6.016, 2.145, 0.724], [8.588, 8.283, 6.323], [9.55, 0.924, 10.091], [7.592, 5.777, 1.153], [6.974, 10.45, 5.523], [9.101, 10.453, 7.639], [3.246, 7.53, 6.94], [1.075, 4.649, 6.093], [6.426, 7.874, 0.692], [0.351, 1.923, 1.799], [9.266, 9.848, 2.84], [2.869, 7.64, 3.913], [5.497, 8.348, 3.666], [3.546, 0.732, 7.277], [7.164, 8.185, 9.046], [1.586, 5.919, 8.851], [1.606, 10.757, 8.746], [4.838, 5.767, 2.022], [4.897, 7.068, 9.631], [6.016, 5.803, 4.588], [5.769, 4.654, 10.079], [4.887, 2.54, 8.847], [7.479, 3.043, 9.005], [8.069, 2.011, 4.225], [7.183, 3.243, 6.631], [9.895, 7.018, 1.513], [1.399, 2.279, 10.244], [4.415, 0.388, 10.057], [0.471, 4.672, 0.527], [6.318, 3.644, 2.66], [1.418, 9.852, 6.089], [3.928, 9.42, 5.489], [9.36, 5.629, 6.591], [8.538, 1.339, 1.785], [6.765, 10.339, 10.413]], "Ta": [[5.77, 3.992, 7.961], [2.878, 4.01, 6.182], [5.415, 9.068, 10.124], [9.928, 8.175, 3.039], [10.228, 4.337, 5.125], [9.431, 5.438, 0.616], [2.084, 5.973, 3.118], [1.524, 4.221, 9.74], [3.281, 6.748, 8.633], [10.256, 2.378, 0.194], [10.219, 9.351, 6.323], [6.843, 1.756, 2.467]], "Zr": [[4.8, 4.03, 1.04], [9.839, 1.067, 3.382], [5.348, 10.425, 4.355], [2.061, 9.586, 4.177], [2.97, 1.536, 8.941], [6.982, 9.296, 7.377], [8.191, 1.277, 6.33], [2.087, 2.148, 3.089], [10.564, 10.082, 9.287]]}}, "run_times": ["melt and quench on the learned potential PET-MAD-S 1.6 (with VASP's single points, to correct its pressure), 6 runs (99 atoms): 5,233 to 12,994 s each on 4 vCPUs (AMD EPYC, Intel Xeon).", "r²SCAN+rVV10 relaxation in VASP, 6 runs (99 atoms): 618 to 1,696 s each on 16 vCPUs (AMD EPYC).", "r²SCAN response to a field in VASP, 4 runs (99 atoms): 1,136 to 3,848 s each on 16 vCPUs (AMD EPYC, Intel Xeon).", "r²SCAN+rVV10 force constants in VASP, 4 runs (99 atoms): 610 to 996 s each on 16 vCPUs (AMD EPYC).", "r²SCAN+rVV10 elastic constants in VASP, 6 runs (99 atoms): 820 to 2,060 s each on 16 vCPUs (AMD EPYC, Intel Xeon).", "HSE06 levels in VASP, 4 runs (99 atoms): 171 to 573 s each on 16 vCPUs (AMD EPYC, Intel Xeon).", "r²SCAN optical spectrum in VASP, 4 runs (99 atoms): 752 to 1,386 s each on 16 vCPUs (AMD EPYC)."]}